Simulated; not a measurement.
{"title": "GaCl leaving (*As)₂(*AsH)GaCl, on bare GaAs(110) (after 1 HCl)", "sort": "desorption of a product", "process": "chemical etching, by neutral molecules or atoms in a vacuum, with no ions, light or solvent", "equation": "(*As)₂(*AsH)GaCl → the surface without it + GaCl(g)", "notation": "A star marks an atom that is bound to the rest of the solid, a dot a dangling bond, and (g) one molecule or atom in the gas.", "surface": "bare GaAs(110). The surface had already been through *Ga + *As + HCl(g) → *Ga–Cl + *As–H. Each earlier step gave the lowest such product that a search found, whatever its barrier.", "series": [{"series": "A surface atom desorbs with its end groups (the earlier steps: 1 × HCl on one cation; what leaves with it: Cl)", "what_changes": "the surface and its site", "here": "bare GaAs(110); Ga"}, {"series": "A surface atom desorbs with its end groups (the surface: bare GaAs(110); the earlier steps: 1 × HX on one Ga; what leaves with it: X; the atom: Ga)", "what_changes": "the halogen X", "here": "Cl"}], "method": {"slab": "The slab was cut from the bulk crystal, with 5 atomic layers and a bare, relaxed back. The lowest 2 are held. For this record DFT relaxed all but the 24 held atoms of the slab's 62 (Ga₃₀As₃₀HCl), in a periodic cell of 11.98 by 11.30 Å at 90° (1.35 nm²) that is 25 Å high. The cell's sides and the held atoms' places were set beforehand, with our DFT code, another plane-wave PAW code.", "dft": "Plane-wave PAW DFT in VASP 6.6.1, with a cutoff of 500 eV, a 2×2 mesh of k-points shifted from Γ by 0.5 and 0.5 of a step, Gaussian smearing of 0.01 eV and a dipole correction. Each gas is one molecule in a box, at the same cutoff. The PAW datasets are VASP's As_GW, As_d, Cl_h, Ga_d and H_GW, whose projectors are applied in real space on slabs. Of an element's two, the one with the d shell as valence is for its atoms in the bonds that the search named, those that leave, those bound to N, O or F before the step, and a gas's. Structures were converged on r²SCAN+rVV10's own forces, to 0.045 eV/Å unless a doubt says otherwise, by our optimiser, in which a learned potential only chooses the next point. Each energy is then a single point from a fresh start, with its total moment held at a whole number. Where a closed shell on a slab had orbitals that polarise easily, or a narrow gap, a start with opposed moments was tried too, and a triplet if that won, if the gap was narrow or, in r²SCAN+rVV10, if one atom had filled and empty levels close together. A molecule with a small gap was tried at other total moments. Other methods began from r²SCAN+rVV10's moments, and on a slab kept an open shell's total. The lowest state is given, and that search can miss a lower one. The values in HSE06-D3(BJ), rev-vdW-DF2 and RPBE are such single points on r²SCAN+rVV10's structures, and not those methods' own minima or saddles. RPBE has no dispersion term, so can put a state that dispersion binds, as it does a large adsorbed molecule, far too high. Short launches in RPBE start each run, seed its spins, and print the charges of r²SCAN+rVV10's orbitals, which they then hold still. Their energies and forces, of which VASP can warn, aren't used. HSE06's exact exchange is on VASP's coarser grid (PRECFOCK = Fast), which by an estimate puts about 1% of such cases off by 0.02 to 0.05 eV, or over 10% of a small value.", "search": "Paths were searched with the potential PET-MAD (PET-MAD-S 1.6, learned from r²SCAN without spin), with D3(BJ) added. From 1 choice of reacting atoms it relaxed 95 poses with the bonds half made, tried to climb from 3 of them to saddles, and drove the bonds from 10 other starts, and found 10 paths, repeats included. 2 of the lowest paths were then tried in DFT. The record gives the lowest, preferring those without side reactions. Each saddle has a negative curvature in DFT, and was followed down on both sides. A lower path, or another reaction altogether, may exist. Beside those counts, a second search from 21 new starts, with another learned potential, offered DFT one further path. The path that is given came from it. The lowest product was also sought by a second search, from new starts.", "zero_point_terms": "They are harmonic, from the vibrations of 13 atoms at and around the reacting bonds, with all the others held. DFT's are from central differences of 0.03 Å, which soften the turning of an X–H, so that a free H₂'s or HF's reads up to about 200i cm⁻¹. "}, "known_errors": ["This sort of step hasn't been checked against measurements. Where 17 saddles from the same search were set against experiments, mostly for small molecules on silicon and metals, r²SCAN+rVV10's energy from the gas was off by 0.38 eV on average (70% of their mean size), and too low in 16. These checks, and any counts of repeated searches, are from calculations in our DFT code, another code. The quickest 26 of 28 steps that were searched afresh in both codes had the same sort of outcome, though in one a search found only a part of the path. Their r²SCAN+rVV10 barriers and other energies differed by a mean 0.018 eV (under 2%), and by at most 0.05 eV but for two reaction energies (0.13 and 0.28 eV), whose searches probably found different products. The other 2 weren't compared.", "In a random 44 steps with a whole barrier, a harder search from another seed moved that by a mean 0.04 eV (3%), and lowered no highest saddle by over 0.05 eV, but in two it found only a barrier 0.3 or 0.5 eV (5 or 48%) higher. Of eight with a partial or stray path, it lowered one by 1.05 eV (75% of those barriers' mean). Of 11 with no barrier, it gave a saddle in one. ", "Energies are electronic ones, extrapolated to no smearing, with no zero-point, thermal or entropy terms and no spin–orbit coupling. They hold for this slab and coverage, and the slab's size wasn't varied for this case.", "A surface that earlier steps prepared may not be in its lowest form. "], "doubts": ["Some of these results are doubtful; see the notes after them."], "reacting_bonds": {"mechanism_searched": "The reacting Ga atom and its Cl are drawn away from every atom that holds them. They may rest on others before they desorb.", "site_and_mechanism": "directly", "bonds_to_break": ["Ga49–As43", "Ga49–As55", "Ga49–As59"]}, "outcome": "One saddle was found on the path. The step's largest rise is from the surface before the step to the products apart. The group first moves to another site (Ga49–Ga53 and Ga49–As60 formed), so the saddles are those of that move, and not of its leaving.", "values": [{"quantity": "barrier, for a move to another site", "definition": "The energy of the saddle less that of the surface before the step.", "eV": {"r²SCAN+rVV10": 2.67, "HSE06-D3(BJ)": 2.86, "rev-vdW-DF2": 2.27, "RPBE": 2.13}, "agreement": "The slab's 3 methods with dispersion span 0.59 eV, or 22% of r²SCAN+rVV10's value.", "zero_point_term_to_add_eV": {"r²SCAN+rVV10": -0.06}}, {"quantity": "reverse barrier, for a move to another site", "definition": "The energy of the saddle less that of the path's end.", "eV": {"r²SCAN+rVV10": 0.95, "HSE06-D3(BJ)": 1.05, "rev-vdW-DF2": 1.01, "RPBE": 1.12}, "agreement": "The slab's 3 methods with dispersion span 0.10 eV, or 11% of r²SCAN+rVV10's value.", "zero_point_term_to_add_eV": {"r²SCAN+rVV10": -0.02}}, {"quantity": "largest rise", "definition": "Each method's own largest rise from one state to a later one, between the reactants and the products, among the states that it calculated. In r²SCAN+rVV10 it's from the surface before the step to the products apart.", "eV": {"r²SCAN+rVV10": 2.89, "HSE06-D3(BJ)": 3.05, "rev-vdW-DF2": 2.27, "RPBE": 2.13}, "agreement": "The slab's 3 methods with dispersion span 0.78 eV, or 27% of r²SCAN+rVV10's value.", "zero_point_term_to_add_eV": {"r²SCAN+rVV10": -0.06}}, {"quantity": "reaction energy", "definition": "The energy of the products apart less that of the surface before the step. It's negative where the step releases energy. The surface after is the lowest of 2 relaxed forms.", "eV": {"r²SCAN+rVV10": 2.89, "HSE06-D3(BJ)": 3.05, "rev-vdW-DF2": 2.17, "RPBE": 1.47}, "agreement": "The slab's 3 methods with dispersion agree on the sign, and span 0.88 eV, or 30% of r²SCAN+rVV10's value. RPBE, without dispersion, has the same sign as r²SCAN+rVV10.", "zero_point_term_to_add_eV": {"r²SCAN+rVV10": -0.06}}, {"quantity": "reaction energy before anything leaves, for a move to another site", "definition": "The energy of the path's end less that of the surface before the step.", "eV": {"r²SCAN+rVV10": 1.72, "HSE06-D3(BJ)": 1.82, "rev-vdW-DF2": 1.26, "RPBE": 1.02}, "agreement": "The slab's 3 methods with dispersion agree on the sign, and span 0.56 eV, or 33% of r²SCAN+rVV10's value. RPBE, without dispersion, has the same sign as r²SCAN+rVV10.", "zero_point_term_to_add_eV": {"r²SCAN+rVV10": -0.04}}, {"quantity": "desorption energy of what leaves", "definition": "The energy of the products apart less that of the path's end. It includes the surface's relaxation afterwards, and no barrier to it was searched for.", "eV": {"r²SCAN+rVV10": 1.17, "HSE06-D3(BJ)": 1.24, "rev-vdW-DF2": 0.92, "RPBE": 0.45}, "agreement": "The slab's 3 methods with dispersion agree on the sign, and span 0.32 eV, or 27% of r²SCAN+rVV10's value. RPBE, without dispersion, has the same sign as r²SCAN+rVV10.", "zero_point_term_to_add_eV": {"r²SCAN+rVV10": -0.02}}], "notes": ["A separate search over sites and conformers found no product of this equation alone that lies more than 0.05 eV below this path's.", "HSE06-D3(BJ)'s values, and any that build on them, are less sure for the saddle, where r²SCAN+rVV10's gap is under 0.3 eV, since exact exchange on so few k-points can open a false gap."], "states": {"about": "All of these are r²SCAN+rVV10's, unless a key names another method. An atom's number is its place in the cell, and a bonded neighbour is any atom within about 1.3 times the sum of the covalent radii, which at a saddle can be a mere contact. Energies count from the surface before the step, with any arriving gas far away. An imaginary wavenumber is from DFT's curvature along a direction that the optimiser's model gave, so its size is roughly a lower limit. Stiff vibrations are the harmonic ones above 1300 cm⁻¹, of the atoms around the reacting bonds alone. An atom's moment is that within its Voronoi cell. A slab's gap and edges are those of the whole thin slab at its k-points, surface states and underside included, so they aren't the material's own. Those points omit Γ, so they can overstate even the slab's gap, and serve only to compare states. Where a molecule has no bound empty level, its LUMO is a state of its box. The dipole is the whole cell's, and is positive where its positive end is on top. Bader's charges are from VASP's smooth valence density, in basins that critic2 found, and in tests lay up to 0.23 e from those of our DFT code (about 6% of Si's, and 10% of H's). ", "in_order": [{"state": "the surface before the step", "is": "a minimum", "energy_eV": 0.0, "lengths_Å": {"Ga49–As43": 2.45, "Ga49–As55": 2.53, "Ga49–As59": 2.43}, "stiff_vibrations_per_cm": [2186], "bonded_neighbours_Å": {"As43": "Ga28 2.44, Ga37 2.45, Ga39 2.45, Ga49 2.45", "Ga49": "Cl61 2.19, As59 2.43, As43 2.45, As55 2.53", "As55": "H62 1.51, Ga51 2.43, Ga40 2.46, Ga49 2.53", "As59": "Ga53 2.40, Ga49 2.43, Ga38 2.45"}, "bader_charges_e": {"As43": -0.71, "Ga49": 0.95, "As55": -0.28, "As59": -0.58}, "gap_eV": {"r²SCAN+rVV10": 1.7, "HSE06-D3(BJ)": 2.05}, "band_edges_from_the_vacuum_eV": {"r²SCAN+rVV10": {"highest_filled": -5.77, "lowest_empty": -4.06}, "HSE06-D3(BJ)": {"highest_filled": -5.94, "lowest_empty": -3.89}}, "dipole_e_Å": -0.18}, {"state": "the path's start", "is": "a minimum", "energy_eV": 0.0, "lengths_Å": {"Ga49–As43": 2.45, "Ga49–As55": 2.53, "Ga49–As59": 2.43}}, {"state": "the saddle", "is": "a saddle", "energy_eV": 2.67, "lengths_Å": {"Ga49–As43": 3.42, "Ga49–As55": 5.18, "Ga49–As59": 2.95}, "stiff_vibrations_per_cm": [2104], "bonded_neighbours_Å": {"As43": "Ga37 2.44, Ga28 2.44, Ga39 2.49", "Ga49": "Cl61 2.18, As60 2.62, As59 2.95", "As55": "H62 1.53, Ga51 2.40, Ga40 2.46", "As59": "Ga53 2.43, Ga38 2.48, Ga49 2.95"}, "bader_charges_e": {"As43": -0.59, "Ga49": 0.77, "As55": -0.13, "As59": -0.4}, "moments_muB": {"cell": 2.0, "As59": 0.73, "Ga49": 0.26, "As60": 0.13, "As43": 0.11}, "gap_eV": {"r²SCAN+rVV10": 0.14, "HSE06-D3(BJ)": 0.41}, "dipole_e_Å": -0.11, "other_bonds_since_the_reactants": "Ga49–As60 formed"}, {"state": "the path's end", "is": "a minimum", "energy_eV": 1.72, "lengths_Å": {"Ga49–As43": 4.62, "Ga49–As55": 6.76, "Ga49–As59": 3.84}, "stiff_vibrations_per_cm": [2115], "bonded_neighbours_Å": {"As43": "Ga28 2.44, Ga37 2.46, Ga39 2.60, As59 2.60", "Ga49": "Cl61 2.16, Ga53 2.54, As60 2.69", "As55": "H62 1.53, Ga51 2.40, Ga40 2.46", "As59": "Ga53 2.53, Ga38 2.53, As43 2.60"}, "bader_charges_e": {"As43": -0.53, "Ga49": 0.7, "As55": -0.15, "As59": -0.29}, "gap_eV": {"r²SCAN+rVV10": 1.4, "HSE06-D3(BJ)": 1.79}, "dipole_e_Å": -0.22, "other_bonds_since_the_reactants": "As43–As59, Ga49–Ga53 and Ga49–As60 formed"}, {"state": "the surface after the step", "is": "a minimum", "stiff_vibrations_per_cm": [2113], "bonded_neighbours_Å": {"As43": "Ga28 2.44, Ga37 2.46, Ga39 2.62, As59 2.61", "As55": "H62 1.53, Ga51 2.40, Ga40 2.46", "As59": "Ga53 2.45, Ga38 2.56, As43 2.61"}, "bader_charges_e": {"As43": -0.52, "As55": -0.16, "As59": -0.28}, "gap_eV": {"r²SCAN+rVV10": 1.36, "HSE06-D3(BJ)": 1.75}, "band_edges_from_the_vacuum_eV": {"r²SCAN+rVV10": {"highest_filled": -5.48, "lowest_empty": -4.13}, "HSE06-D3(BJ)": {"highest_filled": -5.64, "lowest_empty": -3.89}}, "dipole_e_Å": 0.04, "other_bonds_since_the_reactants": "As43–As59 formed"}, {"state": "the leaving gas", "is": "a molecule of GaCl", "bonded_neighbours_Å": {"Ga49": "Cl61 2.21"}, "bader_charges_e": {"Ga49": 0.64}, "homo_lumo_gap_eV": {"r²SCAN+rVV10": 4.63, "HSE06-D3(BJ)": 5.14}}]}, "structures": {"about": "Positions in Å of the reacting groups and the atoms that hold them, with the vacuum along +z. The minima and saddles are r²SCAN+rVV10's. The slab is periodic in its plane, so two bonded atoms may be printed a cell apart.", "the path's start": "Ga28 3.98 11.28 10.25; Ga37 2.02 8.44 12.31; Ga38 2.00 14.04 12.33; Ga39 5.95 8.44 12.33; Ga40 5.98 14.15 12.19; As43 3.98 9.90 12.26; Ga49 3.77 11.33 14.24; Ga51 8.15 11.62 13.80; Ga53 0.02 11.70 13.84; As55 5.95 12.61 14.11; As59 1.97 12.93 14.51; As60 1.98 7.25 14.48; Cl61 3.99 10.11 16.05; H62 6.12 13.55 15.28", "the saddle": "Ga28 3.98 11.25 10.30; Ga37 2.05 8.53 12.08; Ga38 2.08 13.97 12.28; Ga39 5.86 8.57 12.36; Ga40 6.05 14.03 12.33; As43 3.89 10.09 12.45; Ga49 1.87 9.68 15.18; Ga51 8.15 11.72 13.82; Ga53 0.12 11.52 13.87; As55 6.02 12.67 14.37; As59 2.36 12.42 14.19; As60 1.99 7.24 14.23; Cl61 3.38 9.78 16.74; H62 6.69 13.82 15.14", "the path's end": "Ga28 3.97 11.31 10.22; Ga37 1.94 8.47 12.12; Ga38 2.18 13.81 12.34; Ga39 5.87 8.67 12.44; Ga40 6.11 14.06 12.36; As43 3.73 10.14 12.35; Ga49 0.55 9.17 15.56; Ga51 8.35 11.73 13.87; Ga53 0.28 11.17 14.02; As55 6.20 12.68 14.39; As59 2.69 11.92 13.94; As60 1.92 7.24 14.29; Cl61 0.57 8.50 17.62; H62 6.83 13.84 15.16"}, "notes_on_the_results": {"doubts": ["The total spin changes between the path's start and the saddle. The crossing between the spin states wasn't calculated, and may lie higher or slow the step.", "The total spin changes between the saddle and the path's end. The crossing between the spin states wasn't calculated, and may lie higher or slow the step.", "The single point of the saddle has a force of 0.18 eV/Å, where the run that made its structure had 0.02."]}, "run_times": ["search for the lowest product with the learned potential PET-MAD and D3(BJ), 2 runs (62 atoms): 119 to 123 s each on 16 vCPUs (AMD EPYC, Intel Xeon).", "r²SCAN+rVV10 relaxation in VASP, with the learned potential PET-MAD choosing the steps, 8 runs (60 to 62 atoms): 416 to 1,600 s each on 32 vCPUs (AMD EPYC, Intel Xeon).", "r²SCAN+rVV10 single point in VASP, after a rough start in RPBE, 12 runs (60 to 62 atoms): 447 to 5,181 s each on 32 vCPUs (AMD EPYC).", "r²SCAN+rVV10 relaxation of a molecule in VASP, with the learned potential PET-MAD choosing the steps, 2 runs (2 atoms): 57 to 95 s each on 8 vCPUs (AMD EPYC).", "r²SCAN+rVV10 single point of a molecule in VASP, after a rough start in RPBE, 2 runs (2 atoms): 91 to 138 s each on 8 vCPUs (AMD EPYC, Intel Xeon).", "relaxations with the learned potential PET-MAD and D3(BJ) (62 atoms): 84 s on 8 vCPUs (AMD EPYC).", "search for the step's paths with the learned potential PET-MAD and D3(BJ) (62 atoms): 544 s on 16 vCPUs (Intel Xeon).", "starts for a second search with the learned potential PET-MAD and D3(BJ) (62 atoms): 98 s on 8 vCPUs (AMD EPYC).", "searches for saddles and their ends with a learned potential, and not DFT (62 atoms): 35 s on one shared H100.", "single points on a second search's paths with the learned potential PET-MAD and D3(BJ) (62 atoms): 19 s on 4 vCPUs (AMD EPYC).", "r²SCAN+rVV10 search for saddles and their ends in VASP, with the learned potential PET-MAD choosing the steps (62 atoms): 20,771 s on 32 vCPUs (AMD EPYC).", "first guesses at the step's saddles with the learned potential PET-MAD and D3(BJ) (62 atoms): 127 s on 16 vCPUs (Intel Xeon).", "relaxations with a learned potential, and not DFT (60 atoms): 6 s on one shared H100.", "checks of the proposed structures with the learned potential PET-MAD and D3(BJ) (62 atoms): 28 s on 8 vCPUs (AMD EPYC).", "rev-vdW-DF2 single point of a molecule in VASP, after a rough start in RPBE (2 atoms): 73 s on 8 vCPUs (AMD EPYC).", "RPBE single point of a molecule in VASP, after a rough start in RPBE (2 atoms): 40 s on 8 vCPUs (AMD EPYC).", "HSE06-D3(BJ) single point of a molecule in VASP, after a rough start in RPBE (2 atoms): 55 s on 8 vCPUs (AMD EPYC).", "rev-vdW-DF2 single point in VASP, after a rough start in RPBE, 4 runs (60 to 62 atoms): 638 to 857 s each on 32 vCPUs (AMD EPYC, Intel Xeon).", "RPBE single point in VASP, after a rough start in RPBE, 4 runs (60 to 62 atoms): 439 to 730 s each on 32 vCPUs (AMD EPYC, Intel Xeon).", "HSE06-D3(BJ) single point in VASP, after a rough start in RPBE, 4 runs (60 to 62 atoms): 1,989 to 13,478 s each on 32 vCPUs (AMD EPYC).", "r²SCAN+rVV10 force constants by finite differences in VASP, 4 runs (60 to 62 atoms): 8,361 to 20,166 s each on 32 vCPUs (AMD EPYC).", "r²SCAN+rVV10 force constants by finite differences in VASP (2 atoms): 526 s on 8 vCPUs (AMD EPYC)."]}